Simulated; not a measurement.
{"formula": "Zr2Ti2SbAs", "space_group": "I4mm", "property": "Bader charges", "method": {"name": "r²SCAN, with Bader's analysis of the density", "program": "our DFT code", "known_error": "In our tests on over 100 crystals, our DFT code's and VASP's mean charges of an element differed by 0.01 e in the median, and by about 0.3 e at most, in perchlorates, where our DFT code's match a calculation with all the electrons."}, "notes": ["A Bader charge is not an oxidation state: in a salt it's usually smaller, and in an alloy it also counts how the atoms share the space.", "Our own script averages the atoms' charges, and gives any maximum of the density on a bond between two like atoms of a non-metal or metalloid to those atoms.", "Electrons between the atoms, as in an electride, count as an atom's unless the density has a maximum there.", "The values leave out spin–orbit coupling."], "structure": {"cell": {"a": 3.874, "c": 15.305}, "sites": [["Zr", "2a", 0, 0, 0], ["Zr", "2a", 0, 0, 0.3607], ["Ti", "4b", 0, 0.5, 0.1693], ["Sb", "2a", 0, 0, 0.804], ["As", "2a", 0, 0, 0.5454]], "relaxed_in": "r²SCAN", "starting_structure": "a calculated one from the Open Quantum Materials Database"}, "values": {"mean_charges_e": {"Zr": 1.2, "Ti": 0.72, "Sb": -1.88, "As": -1.95}, "mean_basin_volumes_Å3": {"Zr": 17.0, "Ti": 13.4, "Sb": 29.3, "As": 24.8}}, "ground_state": {"method": "r²SCAN", "program": "our DFT code", "energy_above_hull_meV_per_atom": 21, "magnetic_order": "none"}, "run_times": {"this_property": ["Our DFT code, r²SCAN single point with Bader charges (6 atoms, 784 k-points): 21 s on 4 vCPUs (AMD EPYC)."]}}